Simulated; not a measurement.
{"formula": "BaIrB", "space_group": "Cmce", "property": "optical response and colour of a metal", "method": {"name": "r²SCAN", "program": "dft", "known_error": "In our tests on 21 metals, its reflectance near 633 nm missed the measured one by 4 percentage points in the median, but by 19 to 28 in copper, TiN and AuAl₂, and in an earlier test by 38 in VN."}, "notes": ["The spectrum is that of independent particles, without local fields or spin–orbit coupling. The free electrons' damping isn't calculated, but taken as 0.1 eV. The transitions between bands are smeared by 0.1 eV, and their lifetimes, which would smooth peaks and dips, are left out.", "A reflectance is a flat surface's at normal incidence, and the colour is that of its mirror reflection in daylight. They and ε are means over polarisations. The film is free-standing and has that mean ε, and the sunlight is AM1.5G. The sphere is far smaller than the wavelength, and a value for a range is a mean over photon energy. The dip is the lowest clear local minimum from 390 to 750 nm, and its place is only rough.", "The lowest plasmon is taken as the first energy at which ε₁ rises through zero with an ε₂ under 2, or under 5 if that zero is sharp. The strongest peak of energy loss can lie far higher. Over 8 eV ε₁ often grazes zero, so the plasmon can be many eV wide, and another zero could have counted. Its energy hasn't been tested against measurement."], "caution": "The crystal's structure or ground state is in some doubt; see the notes after the results.", "values": {"unscreened_plasma_energy_of_free_electrons_eV": 2.5, "least_unscreened_plasma_energy_over_polarisations_eV": 1.64, "polarisation_of_plasmon_and_onset": "along c", "lowest_plasmon_eV": 10.96, "interband_onset_eV": null, "reflectance_percent": {"450 nm": 45, "550 nm": 45, "633 nm": 42, "650 nm": 42}, "permittivity_at_633_nm": {"ε1": 4.6, "ε2": 13}, "dip_in_reflectance": {"wavelength_nm": 660, "reflectance_percent": 41}, "interband_ε2": {"0.5 eV": 47, "0.75 eV": 18, "1 eV": 23, "1.25 eV": 19, "1.5 eV": 16, "2 eV": 13, "3 eV": 8.6, "5 eV": 5.6}, "colour_CIELAB": {"L*": 72, "a*": -1, "b*": 0, "C*": 1}, "sunlight_absorbed_by_an_opaque_piece_percent": 53, "daylight_through_a_10_nm_film_percent": 34, "width_of_hyperbolic_range_eV": 0.0, "absorption_of_a_small_sphere_in_water_um2_per_um3": {"400 to 700 nm": 16, "700 to 1350 nm": 6.1}, "mean_interband_ε2_from_800_to_2500_nm": 22}, "structure": {"cell": {"a": 10.24, "b": 7.123, "c": 7.093}, "sites": [["Ba", "8d", 0.1865, 0, 0], ["Ir", "8f", 0, 0.1378, 0.3623], ["B", "8f", 0, 0.1548, 0.6557]], "relaxed_in": "r²SCAN", "starting_structure": "a guess, made by putting other elements into another crystal's structure, and relaxing or resizing it with learned potentials"}, "ground_state": {"method": "r²SCAN", "program": "dft", "energy_above_hull_meV_per_atom": 0, "magnetic_order": "none"}, "notes_on_the_results": {"notes": ["The free electrons' plasma energy is 2.50 eV (1.6 along a, 2.8 along b and 2.9 along c). The plasmon is given for light polarised along c, where the crystal conducts best. That polarisation's ε₁ first rises through zero at 0.84 eV, but with an ε₂ of 27 that is too damped to count as a plasmon. The lowest zero that is sharp, or has little loss, is the plasmon at 10.96 eV.", "For light polarised along c, the ε₂ of the transitions between bands is already over 1 at 0.3 eV, the lowest energy that is looked at, so no onset is given. A clear window, in which it stays under 1 just above the plasmon, is looked for only where the plasmon lies under 5 eV.", "At 633 nm, by axis, ε is 8.7 + 5.6i along a, 3.0 + 17i along b and 2.1 + 16i along c. Depending on the polarisation, it reflects 30% along a, 48% along b and 48% along c, a contrast of 19 points by the unrounded values.", "The absorption of a small sphere of it in water has no strong, clear peak between 0.5 and 5 eV, but rises to 57 μm² per μm³ by 5 eV. The sphere's plasmon needs ε₁ near −3.5 and a small ε₂.", "From 5.81 eV to 7.97 eV, ε₁ is negative for one polarisation and positive for another, and that is the widest of several such stretches. But to count as hyperbolic it has to be larger in size than ε₂ in both, and no such range is 0.05 eV wide. Within that stretch it comes nearest at 6.60 eV, where ε is 1.4 + 4.6i along a, −1.6 + 4.7i along b and −1.6 + 4.9i along c.", "The remaining notes are on the crystal's structure and ground state.", "Learned potentials relaxed some other structures of this formula and put them higher, and DFT didn't calculate them, so one may still be lower."]}, "run_times": {"this_property": ["r²SCAN single point with independent-particle optics (12 atoms, 216 k-points, 176 bands, k·p interpolation between the k-points): 3.1 min on 4 vCPUs (Intel Xeon)."]}}